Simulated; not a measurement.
{"formula": "TlSr2SbO6", "space_group": "P2_1/c", "property": "relaxed structure and formation energy", "method": {"name": "r²SCAN", "program": "our DFT code", "known_error": "On oxides and halides in our tests, it missed measured formation enthalpies by 0.07 eV per atom and volumes by 1% on average. Its competing phases and elements may have used any of our builds. Put on one zero, their energies agreed within 0.13 meV per atom in nine of ten, but about one magnetic run in fifty ended in another state."}, "notes": ["A learned potential took the relaxation's first steps, and DFT finished it. No distortion of lower symmetry was looked for, except any that an order of spins or orbitals brings, so the crystal may be unstable against one.", "The values with spin–orbit coupling rest on a further run, with no atom moved. All the others leave it out. In our tests on six compounds, our DFT code and VASP differed by 0.01 eV per atom on average in the coupling's effect on the formation energy.", "The hull is built from a list of measured and predicted phases of these elements, in the same method. Most of those were relaxed by a learned potential and then loosely by DFT, which in a few left the potential's cell as it was.", "Without spin–orbit coupling, which lowers free atoms of Tl, Pb, Bi and Po, the cohesive energy is too high.", "A label such as O1 counts that element's sites, in the structure's order.", "Our list of phases has no other structure of this formula, so none was compared.", "The gap in r²SCAN is typically 20 to 30% too narrow, by our tests."], "structure": {"cell": {"a": 5.797, "b": 5.889, "c": 10.044, "beta": 125.16}, "sites": [["Tl", "2a", 0, 0, 0], ["Sr", "4e", 0.2595, 0.0427, 0.7496], ["Sb", "2d", 0.5, 0, 0.5], ["O", "4e", 0.1797, 0.0289, 0.2659], ["O", "4e", 0.2652, 0.6925, 0.0423], ["O", "4e", 0.3599, 0.2246, 0.0485]], "relaxed_in": "r²SCAN", "before_relaxation": {"source": "a calculated one from the Alexandria database", "space_group": "P2_1/c", "cell": {"a": 5.858, "b": 5.982, "c": 10.17, "beta": 125.16}, "sites": [["Tl", "2a", 0, 0, 0], ["Sr", "4e", 0.2605, 0.046, 0.7489], ["Sb", "2d", 0.5, 0, 0.5], ["O", "4e", 0.1748, 0.0349, 0.2665], ["O", "4e", 0.2648, 0.6905, 0.0442], ["O", "4e", 0.3666, 0.2244, 0.0528]]}}, "values": {"formation_energy_eV_per_atom": -2.13, "energy_above_hull_meV_per_atom": 0, "cohesive_energy_eV_per_atom": 4.66, "band_gap_eV": 1.65, "gap_is_direct": false, "least_direct_gap_eV": 1.73, "density_g_per_cm3": 7.08, "volume_Å3_per_atom": 14.02, "magnetic_order": "none", "formation_energy_with_spin_orbit_eV_per_atom": -2.116, "band_gap_with_spin_orbit_eV": 1.64, "least_direct_gap_with_spin_orbit_eV": 1.72, "dimensions_of_bonding": 3, "is_polar": false, "nearest_neighbours_Å": {"Sb–O": 1.99, "Tl–O": 2.25, "Sr–O": 2.5}, "neighbours": {"Tl": "6 O (4 at 2.25 and 2 at 2.27 Å) [TlO₆ octahedron]", "Sr": "8 O at 2.50 to 2.91 Å [2 more O at 3.37 to 3.41 Å]", "Sb": "6 O (2 at 1.99 and 4 at 2.00 Å) [SbO₆ octahedron]", "O1": "1 Sb at 1.99 Å, 1 Tl at 2.25 Å and 2 Sr at 2.50 and 2.59 Å", "O2": "1 Sb at 2.00 Å, 1 Tl at 2.25 Å and 3 Sr (1 at 2.52, 1 at 2.79 and 1 at 2.89 Å)", "O3": "1 Sb at 2.00 Å, 1 Tl at 2.27 Å and 3 Sr (1 at 2.51, 1 at 2.77 and 1 at 2.91 Å)"}, "shortest_distances_of_other_pairs_Å": {"Tl–Sr": 3.38, "Sr–Sb": 3.39}, "lowest_mixture_of_other_formulas": [{"formula": "Sr2Sb2O7", "space_group": "Imma", "share_of_atoms": 0.412, "formation_energy_eV_per_atom": -2.335, "structure_is_from": "the Materials Project"}, {"formula": "Tl2SrO4", "space_group": "Pnma", "share_of_atoms": 0.35, "formation_energy_eV_per_atom": -1.486, "structure_is_from": "the Materials Project"}, {"formula": "Sr6Sb2O11", "space_group": "P1", "share_of_atoms": 0.237, "formation_energy_eV_per_atom": -2.655, "structure_is_by_analogy": true}], "energy_above_that_mixture_meV_per_atom": -17}, "notes_on_the_results": {"notes": ["Through its 6 O, Tl shares faces with 2 Sr, edges with 4 Sr, and corners with 2 Sr and 6 Sb. Through its 8 O, Sr shares faces with 1 Tl and 1 Sb, edges with 2 Tl, 4 Sr and 2 Sb, and corners with 1 Tl, 6 Sr and 1 Sb. Through its 6 O, Sb shares faces with 2 Sr, edges with 4 Sr, and corners with 6 Tl and 2 Sr.", "The formation energy is relative to hcp Tl, fcc Sr (ferromagnetic in r²SCAN, unlike the real metal; the moments lower that metal by about 8 meV per Sr atom), rhombohedral Sb and O₂ molecules.", "The relaxed crystal is itself among the listed phases, one from Alexandria.", "No moments survive from a start with parallel spins.", "The band gap is indirect, from the zone-boundary point k = (0.5, 0.5, −0.5) to Γ. The least direct gap lies at Γ. Here k is in the reciprocal axes of the conventional cell."]}, "run_times": {"relaxation_and_ground_state": ["The learned potential PET-MAD, first guess at the structure, which DFT may not use (20 atoms): 11 s on 4 vCPUs (AMD EPYC).", "Our DFT code, r²SCAN single point, 2 runs (20 atoms): 9 s (24 k-points) and 30 s (36 k-points, spin-polarised) on 4 vCPUs (Intel Xeon).", "Our DFT code, r²SCAN single point (20 atoms, 150 k-points): 13 s on 16 vCPUs (Intel Xeon).", "Our DFT code, r²SCAN relaxation (20 atoms, 36 k-points, 5 steps): 9 s on 16 vCPUs (Intel Xeon).", "Our DFT code, r²SCAN single point with band energies (20 atoms, 36 k-points, bands at 97 k-points): 19 s on 16 vCPUs (Intel Xeon).", "Our DFT code, r²SCAN single point with band energies (20 atoms, 36 k-points, bands at 20 k-points): 18 s on 4 vCPUs (Intel Xeon).", "Our DFT code, r²SCAN+SOC single point with band energies (20 atoms, 24 k-points, bands at 13 k-points): 27 s on 16 vCPUs (Intel Xeon).", "Together these used 23 vCPU-minutes."]}}